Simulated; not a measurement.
{"formula": "Cs3LaY2S6", "space_group": "C2/m", "property": "orbital make-up of the electronic states", "method": {"name": "r²SCAN+rVV10, with Löwdin's projections of the states", "program": "our DFT code", "known_error": "In our tests on 61 crystals, our DFT code and VASP agreed within 0.05 eV on a centre and 1 point on a share nine times in ten, but another choice of orbitals often changes a share by 10 to 60% of itself, and typically moves a centre by 0.1 eV, or by 0.3 for an early metal's d and 0.7 for a metal's p."}, "notes": ["Our DFT code projects the states on free atoms' orbitals, made orthogonal by Löwdin's method, and our own script averages over energy, so counts and shares are approximate.", "A shell's centre is the mean energy of the middle 80% of its filled states, over all its element's atoms, and its marks are the means around their 10% and 90% points. Its count includes its share of the bonds, so a formally empty shell has one too.", "Energies are from the valence-band top, and states are counted down to −12 eV, or −17 for Cs 5p, La 5d, Y 4d and S 3p. A shell may have gaps between its marks, so its centre is a mean and needn't be a level. Weight in a distant band can pull a mark far out, and the centre too.", "The shares of the highest filled and the lowest empty state are means over any states that are degenerate with them. Those within 0.3 eV can differ, since a flatter band nearby can outweigh that state.", "The rest of the states lies in shells that aren't named, such as most elements' outer s, or in no orbital, as between the atoms. Most metals' empty p shells aren't projected on, so their neighbours' counts and shares take in part of that weight.", "The empty d shell of Cs isn't projected on, so the other atoms' shares take in part of that weight.", "The d shells of La and Y are wide enough to take in part of the neighbours' states, so their weight in the filled states can be too high.", "The f shell of La is empty in the free atom, so its count is mixed in from other states, and its weight in the filled states depends much on the projection.", "These states are calculated without spin–orbit coupling, which would split Cs 5p.", "The remaining notes are on the crystal's structure and ground state.", "The gap in r²SCAN+rVV10 is typically 20 to 30% too narrow, by our tests."], "structure": {"cell": {"a": 7.179, "b": 12.434, "c": 8.376, "beta": 106.6}, "sites": [["Cs", "2a", 0, 0, 0], ["Cs", "4g", 0, 0.3354, 0], ["La", "2d", 0, 0.5, 0.5], ["Y", "4h", 0, 0.1668, 0.5], ["S", "4i", 0.2156, 0, 0.6843], ["S", "8j", 0.2348, 0.327, 0.6854]], "relaxed_in": "r²SCAN+rVV10", "starting_structure": "a calculated one from the Alexandria database"}, "values": {"filled_shells": {"Cs 5p": {"electrons_per_atom": 6.0, "centre_eV": -7.82, "lower_mark_eV": -8.4, "upper_mark_eV": -7.5}, "La 5d": {"electrons_per_atom": 1.7, "centre_eV": null, "lower_mark_eV": null, "upper_mark_eV": -0.9}, "La 4f": {"electrons_per_atom": 0.2, "centre_eV": -0.7, "lower_mark_eV": -4.0, "upper_mark_eV": -0.2}, "Y 4d": {"electrons_per_atom": 1.7, "centre_eV": null, "lower_mark_eV": null, "upper_mark_eV": -0.9}, "S 3p": {"electrons_per_atom": 5.0, "centre_eV": -1.18, "lower_mark_eV": -2.2, "upper_mark_eV": -0.3}}, "shares_within_0.3_eV_of_the_valence_band_top_percent": {"S 3p": 92, "La 4f": 2, "Y 4d": 1, "La 5d": 1, "the rest": 4}, "shares_within_0.3_eV_of_the_conduction_band_bottom_percent": {"Y 4d": 36, "La 5d": 24, "S 3p": 6, "La 4f": 1, "the rest": 34}, "shares_of_the_highest_filled_state_percent": {"S 3p": 95, "La 4f": 3, "the rest": 2}, "shares_of_the_lowest_empty_state_percent": {"Y 4d": 36, "La 5d": 24, "S 3p": 5, "the rest": 35}}, "ground_state": {"method": "r²SCAN+rVV10", "program": "our DFT code", "energy_above_hull_meV_per_atom": 8, "magnetic_order": "none"}, "notes_on_the_results": {"notes": ["Part of La 5d lies far down, among the s bands, which pull its lower mark down to −11.0 eV, and can pull its centre too, which comes out at −2.65 eV, so neither is given as a value.", "Part of Y 4d lies far down, among the s bands, which pull its lower mark down to −10.9 eV, and can pull its centre too, which comes out at −2.56 eV, so neither is given as a value.", "The highest energy at which Cs 5p holds most of the states is −7.39 eV, and the next band begins 4.65 eV above that."]}, "run_times": {"this_property": ["Our DFT code, r²SCAN+rVV10 single point with density of states (12 atoms, 48 k-points, 567-point k-mesh for the density of states): 18 s on 16 vCPUs (AMD EPYC)."]}}